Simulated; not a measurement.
{"formula": "Zr2Ga", "space_group": "P-62m", "property": "plasma frequency and Fermi velocity", "method": {"name": "r²SCAN", "program": "The DFT code and BoltzTraP2 26.3.1", "known_error": "In our tests on 28 metals, its plasma frequencies missed the measured ones by 13% in the median and were mostly too high, most of all in the magnets Fe and FeSn, at 1.7 and 2.6 times the measured."}, "notes": ["BoltzTraP2 interpolated the bands from 729 irreducible k-points. The sums over the Fermi surface are at 300 K, without spin–orbit coupling, averaged over magnetic domains. The plasma frequency is Drude's, unscreened. All electrons are taken to have one mean free path λ, which isn't calculated. Correlations that make electrons heavier are left out.", "These are the figures of the magnetic order that is given, and can change much with that order."], "caution": "The crystal's structure or ground state is in some doubt; see the notes after the results.", "structure": {"cell": {"a": 7.553, "c": 3.769}, "sites": [["Zr", "3f", 0.4021, 0, 0], ["Zr", "3g", 0.7357, 0, 0.5], ["Ga", "1a", 0, 0, 0], ["Ga", "2d", "1/3", "2/3", 0.5]], "relaxed_in": "r²SCAN", "starting_structure": "a calculated one from the Alexandria database"}, "values": {"plasma_frequency_eV": 1.72, "rms_fermi_velocity_1e5_m_per_s": 1.89, "resistivity_times_mean_free_path_1e-16_ohm_m2": 34.6, "lowest_plasma_frequency_eV": 1.33, "highest_plasma_frequency_eV": 2.3, "resistivity_times_mean_free_path_along_best_axis_1e-16_ohm_m2": 22.3, "resistivity_times_mean_free_path_along_worst_axis_1e-16_ohm_m2": 47.7}, "ground_state": {"method": "r²SCAN", "program": "dft", "energy_above_hull_meV_per_atom": 27, "magnetic_order": "antiferromagnetic"}, "notes_on_the_results": {"notes": ["The plasma frequency is 1.33 eV in the ab plane and 2.30 along c, with a root mean square of 1.72. On their own k-mesh, these sums have 0.65 states per eV and atom at the Fermi level.", "The resistivity times λ is 47.7 × 10⁻¹⁶ Ω m² in the ab plane and 22.3 along c, with a harmonic mean of 34.6.", "The remaining notes are on the crystal's structure and ground state.", "The crystal lies 27 meV per atom above another structure of this formula, a measured one (COD 1524521) in space group I4/mcm.", "DFT often gives a metal weak moments that the real one lacks, so this one's may not be real."]}, "run_times": {"this_property": ["r²SCAN single point with band energies, 8 runs (18 atoms, 7×7×7 k-mesh, spin-polarised): from 84 s (bands at 52 k-points) to 3.4 min (bands at 301 k-points) on 16 vCPUs, summing to 19 min.", "BoltzTraP2, band interpolation and Boltzmann transport, 4 runs (18 atoms, 26 bands): from 6 s (52 irreducible k-points) to 13 s (729 irreducible k-points) on 4 vCPUs (AMD EPYC), summing to 31 s.", "Together these used 5.1 vCPU-hours."]}}